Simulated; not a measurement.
{"formula": "LiCaSb", "space_group": "Pnma", "property": "shifts of the vibrations at Γ with pressure", "method": {"name": "harmonic modes at Γ, from force constants by perturbation theory in r²SCAN, in cells with 2% less and more volume, with the shape and atoms relaxed", "program": "The DFT code, with our own scripts for the modes and their slopes", "known_error": "In our tests on 14 insulators without moments, half of 62 measured slopes, all under 10 cm⁻¹ per GPa, were met within 0.4, and nine in ten within 1.1."}, "notes": ["A Grüneisen parameter is −d ln ν/d ln V, and a slope is that times the frequency over the bulk modulus, both at zero pressure and 0 K.", "In our tests, two codes' Grüneisen parameters differed by up to 0.15 for lines above 170 cm⁻¹, and mostly by up to 0.4 for those from 90 to 150, and none under 90 was compared. For a line near 90 cm⁻¹ that pressure softens fast, they were −5.9 and −4.4.", "Polar modes are taken at their transverse frequencies.", "The values leave out spin–orbit coupling.", "The remaining notes are on the crystal's structure and ground state.", "With spin–orbit coupling a gap in r²SCAN is usually too narrow, so it needn't be nearer the real one than the gap without."], "caution": "The crystal's structure or ground state is in some doubt; see the notes after the results.", "values": {"highest_mode_slope_cm-1_per_GPa": 14.8, "highest_mode_gruneisen_parameter": 1.51, "least_gruneisen_parameter_of_modes_from_50_cm-1": 0.7, "modes": [{"frequency_cm-1": 67, "symmetry": "Ag", "allowed_in": "Raman", "gruneisen_parameter": 1.8, "slope_cm-1_per_GPa": 3.3, "kinetic_energy_and_motion": "Sb 83%"}, {"frequency_cm-1": 90, "symmetry": "Au", "allowed_in": "neither Raman nor infrared", "gruneisen_parameter": 1.3, "slope_cm-1_per_GPa": 3.1, "kinetic_energy_and_motion": "Sb 98%"}, {"frequency_cm-1": 91, "symmetry": "B3g", "allowed_in": "Raman", "gruneisen_parameter": 1.0, "slope_cm-1_per_GPa": 2.5, "kinetic_energy_and_motion": "Sb 96%"}, {"frequency_cm-1": 91, "symmetry": "B1u", "allowed_in": "infrared", "gruneisen_parameter": 1.0, "slope_cm-1_per_GPa": 2.5, "kinetic_energy_and_motion": "Sb 94%"}, {"frequency_cm-1": 92, "symmetry": "B1g", "allowed_in": "Raman", "gruneisen_parameter": 1.0, "slope_cm-1_per_GPa": 2.4, "kinetic_energy_and_motion": "Sb 89%"}, {"frequency_cm-1": 93, "symmetry": "Ag", "allowed_in": "Raman", "gruneisen_parameter": 0.8, "slope_cm-1_per_GPa": 2.1, "kinetic_energy_and_motion": "Sb 87%"}, {"frequency_cm-1": 101, "symmetry": "B3u", "allowed_in": "infrared", "gruneisen_parameter": 1.6, "slope_cm-1_per_GPa": 4.5, "kinetic_energy_and_motion": "Sb 71%, Ca 28%"}, {"frequency_cm-1": 105, "symmetry": "B2g", "allowed_in": "Raman", "gruneisen_parameter": 1.2, "slope_cm-1_per_GPa": 3.4, "kinetic_energy_and_motion": "Sb 96%"}, {"frequency_cm-1": 115, "symmetry": "B2g", "allowed_in": "Raman", "gruneisen_parameter": 0.7, "slope_cm-1_per_GPa": 2.2, "kinetic_energy_and_motion": "Sb 96%"}, {"frequency_cm-1": 137, "symmetry": "B3u", "allowed_in": "infrared", "gruneisen_parameter": 1.4, "slope_cm-1_per_GPa": 5.2, "kinetic_energy_and_motion": "Ca 74%, Sb 24%"}, {"frequency_cm-1": 137, "symmetry": "Au", "allowed_in": "neither Raman nor infrared", "gruneisen_parameter": 1.6, "slope_cm-1_per_GPa": 5.8, "kinetic_energy_and_motion": "Ca 99%"}, {"frequency_cm-1": 137, "symmetry": "Ag", "allowed_in": "Raman", "gruneisen_parameter": 1.2, "slope_cm-1_per_GPa": 4.7, "kinetic_energy_and_motion": "Ca 84%"}, {"frequency_cm-1": 144, "symmetry": "B1u", "allowed_in": "infrared", "gruneisen_parameter": 1.6, "slope_cm-1_per_GPa": 6.4, "kinetic_energy_and_motion": "Ca 69%, Sb 29%"}, {"frequency_cm-1": 146, "symmetry": "B1g", "allowed_in": "Raman", "gruneisen_parameter": 1.4, "slope_cm-1_per_GPa": 5.6, "kinetic_energy_and_motion": "Ca 87%"}, {"frequency_cm-1": 146, "symmetry": "B3g", "allowed_in": "Raman", "gruneisen_parameter": 1.4, "slope_cm-1_per_GPa": 5.4, "kinetic_energy_and_motion": "Ca 97%"}, {"frequency_cm-1": 150, "symmetry": "Ag", "allowed_in": "Raman", "gruneisen_parameter": 0.8, "slope_cm-1_per_GPa": 3.4, "kinetic_energy_and_motion": "Ca 77%"}, {"frequency_cm-1": 151, "symmetry": "B3u", "allowed_in": "infrared", "gruneisen_parameter": 1.4, "slope_cm-1_per_GPa": 5.5, "kinetic_energy_and_motion": "Ca 67%, Sb 30%"}, {"frequency_cm-1": 157, "symmetry": "B2u", "allowed_in": "infrared", "gruneisen_parameter": 1.6, "slope_cm-1_per_GPa": 6.7, "kinetic_energy_and_motion": "Ca 75%, Sb 25%"}, {"frequency_cm-1": 167, "symmetry": "B2g", "allowed_in": "Raman", "gruneisen_parameter": 1.6, "slope_cm-1_per_GPa": 7.4, "kinetic_energy_and_motion": "Ca 96%"}, {"frequency_cm-1": 183, "symmetry": "B2g", "allowed_in": "Raman", "gruneisen_parameter": 1.01, "slope_cm-1_per_GPa": 5.0, "kinetic_energy_and_motion": "Ca 85%"}, {"frequency_cm-1": 200, "symmetry": "B1u", "allowed_in": "infrared", "gruneisen_parameter": 1.38, "slope_cm-1_per_GPa": 7.5, "kinetic_energy_and_motion": "Ca 72%, Li 25%"}, {"frequency_cm-1": 252, "symmetry": "B3u", "allowed_in": "infrared", "gruneisen_parameter": 1.18, "slope_cm-1_per_GPa": 8.1, "kinetic_energy_and_motion": "Li 93%; stretches Li–Sb"}, {"frequency_cm-1": 259, "symmetry": "B2g", "allowed_in": "Raman", "gruneisen_parameter": 0.77, "slope_cm-1_per_GPa": 5.4, "kinetic_energy_and_motion": "Li 94%; stretches Li–Sb"}, {"frequency_cm-1": 266, "symmetry": "Ag", "allowed_in": "Raman", "gruneisen_parameter": 0.93, "slope_cm-1_per_GPa": 6.7, "kinetic_energy_and_motion": "Li 89%; stretches Li–Sb"}, {"frequency_cm-1": 283, "symmetry": "B1u", "allowed_in": "infrared", "gruneisen_parameter": 0.76, "slope_cm-1_per_GPa": 5.8, "kinetic_energy_and_motion": "Li 74%, Ca 26%; stretches Li–Sb"}, {"frequency_cm-1": 342, "symmetry": "Ag", "allowed_in": "Raman", "gruneisen_parameter": 1.66, "slope_cm-1_per_GPa": 15.5, "kinetic_energy_and_motion": "Li 98%; stretches Li–Sb"}, {"frequency_cm-1": 343, "symmetry": "Au", "allowed_in": "neither Raman nor infrared", "gruneisen_parameter": 1.82, "slope_cm-1_per_GPa": 17.0, "kinetic_energy_and_motion": "Li 97%; stretches Li–Sb"}, {"frequency_cm-1": 348, "symmetry": "B2u", "allowed_in": "infrared", "gruneisen_parameter": 1.73, "slope_cm-1_per_GPa": 16.4, "kinetic_energy_and_motion": "Li 96%; stretches Li–Sb"}, {"frequency_cm-1": 348, "symmetry": "B1g", "allowed_in": "Raman", "gruneisen_parameter": 1.68, "slope_cm-1_per_GPa": 16.0, "kinetic_energy_and_motion": "Li 95%; stretches Li–Sb"}, {"frequency_cm-1": 351, "symmetry": "B3g", "allowed_in": "Raman", "gruneisen_parameter": 1.57, "slope_cm-1_per_GPa": 14.9, "kinetic_energy_and_motion": "Li 97%; stretches Li–Sb"}, {"frequency_cm-1": 352, "symmetry": "B1u", "allowed_in": "infrared", "gruneisen_parameter": 1.53, "slope_cm-1_per_GPa": 14.6, "kinetic_energy_and_motion": "Li 95%; stretches Li–Sb"}, {"frequency_cm-1": 356, "symmetry": "B3u", "allowed_in": "infrared", "gruneisen_parameter": 1.48, "slope_cm-1_per_GPa": 14.3, "kinetic_energy_and_motion": "Li 97%; stretches Li–Sb"}, {"frequency_cm-1": 361, "symmetry": "B2g", "allowed_in": "Raman", "gruneisen_parameter": 1.51, "slope_cm-1_per_GPa": 14.8, "kinetic_energy_and_motion": "Li 94%; stretches Li–Sb"}], "bulk_modulus_GPa": 37, "percent_change_of_axes_for_1_percent_of_volume": {"a": 0.32, "b": 0.14, "c": 0.53}}, "structure": {"cell": {"a": 7.657, "b": 4.626, "c": 8.321}, "sites": [["Li", "4c", 0.1507, 0.25, 0.0721], ["Ca", "4c", 0.0106, 0.25, 0.7023], ["Sb", "4c", 0.2685, 0.25, 0.4002]], "relaxed_in": "r²SCAN", "starting_structure": "a calculated one from the Materials Project"}, "ground_state": {"method": "r²SCAN", "program": "dft", "energy_above_hull_meV_per_atom": 0, "magnetic_order": "none"}, "notes_on_the_results": {"notes": ["A separate calculation of its harmonic spectrum, by frozen waves, found no imaginary mode at its own wavevectors.", "The remaining notes are on the crystal's structure and ground state.", "Without spin–orbit coupling, a narrow gap in r²SCAN of a compound of Sb, Te, Hg or Tl can be too wide as well as too narrow."]}, "run_times": {"this_property": ["r²SCAN relaxation in a fixed cell, 6 runs (12 atoms, 144 k-points): from 9 s (1 step) to 14 s (4 steps) on 16 vCPUs (AMD EPYC), summing to 70 s.", "r²SCAN DFPT Γ-point phonons with their ground state, 3 runs (12 atoms, 90 k-points): 39 to 58 s each on 16 vCPUs (Intel Xeon), summing to 2.5 min.", "Together these used 59 vCPU-minutes."]}}